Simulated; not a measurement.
{"step": "RhF6* → RhF5* + F*", "covered_by": "C2H5*, 5 in the cell, or 5.0 a nm²", "face": "Rh(111)", "about": "Part of a network of reactions for the thermal atomic layer deposition of Rh on itself. The slab was cut from the crystal at rev-vdW-DF2's lattice (a = 3.811 Å), and is 6.6 Å thick, with its lowest 50% of atoms held. In rev-vdW-DF2's tests of this slab with Cl, CO and an adatom, a finer k-mesh than the energies' moved an energy of adsorption by up to 0.01 eV (0.6%), a wider cell (where the site was the same) by 0.04 eV (2.1%), and more held layers by 0.06 eV (3.0%), where the percentages are of those energies' mean size. The clean slab has no moment in rev-vdW-DF2, but r²SCAN+rVV10 has a magnetic state that is 3 meV an atom lower, which isn't used.", "method": "Plane-wave PAW DFT in our DFT code. rev-vdW-DF2 made the structures and vibrations, from starts that learned potentials proposed, and r²SCAN+rVV10, optB88-vdW and RPBE are single points on those structures. optB88-vdW is close kin to rev-vdW-DF2, so their agreement shows little. RPBE has no dispersion, so it binds large fragments too weakly, to the slab and to each other. A star marks what is adsorbed. Energies are electronic, with no zero-point energy unless they say so. PET-MAD ran with D3 dispersion. The slab is Rh64, with its lowest 32 atoms held, in a cell of 1.01 nm² by 25 Å, with a dipole correction. Its k-mesh is 2×2 shifted for structures and 3×3 shifted for energies, which are extrapolated from a Gaussian smearing of 0.2 eV. Each energy had a search for lower electronic states. rev-vdW-DF2's also tested for a magnet, and the other methods have spin only where it found one. In a bond or a structure the slab's atoms are marked (s) and the layer's (l), and z is from the slab's highest atom under the layer alone. Atoms count as bonded within 1.22 times the sum of their covalent radii plus 0.1 Å, and hollows of different stacking aren't told apart. Wavenumbers are with the slab held still, so by the reduced mass the stretch of a bond to one of its atoms is too low, by up to about half where that atom is much the lighter. The layer is held still too, so the stretch of a heavy atom's bond to one of its light atoms can be several times too low. The layer's copies are spectators, and whatever the equation names is added to them. Every structure has that same count, which stay whole on the slab but are arranged anew, and its energy is taken against the layer alone, as its own search arranged it, which needn't be the lowest way. What is added can squeeze the spectators into the rest of a small cell, which can cost more than on a wide face at this coverage. Only a metal atom that is added, bare or in a complex, may bond to spectators, and not if one of its ligands is their like. Any other bond to one counts as another species, and so as another step. Whether such a layer would form, or last at a process's temperature, isn't tested here. Each reactant and product is at its lowest found, in a cell of its own with the whole layer. But RhF6* was sought by landing the free molecule, so a lower form may lie behind a barrier. A path may pass through such a form, and the values still count from the given one.", "the_layer_alone_in_rev-vdW-DF2": {"copies_by_their_bonds": {"C to 1 Rh": 5}}, "search": "The learned potential PET-MAD began 18 scans and 40 guesses with the bonds half made, tried tops in 112 further arrangements of the spectators, and refined the lowest. DFT tried 3 of its lowest paths, and a lower one may exist. Moves between sites, of the spectators too, are taken to be faster than the step.", "known_errors": ["Against 15 barriers of small molecules on Ru, Rh, Ir and NiAl, derived from measurements (three are those of functionals that match molecular beams, one of them RPBE), the mean absolute error was 0.41 eV (46% of the mean size) in rev-vdW-DF2, 0.50 (55%) in r²SCAN+rVV10, 0.35 (39%) in optB88-vdW and 0.16 (18%) in RPBE. On average rev-vdW-DF2 put the 7 from the gas 0.56 eV (77%) too low, the 5 splittings on the surface 0.29 eV (31%) too low and the 3 recombinations 0.28 eV (22%) too high. In rev-vdW-DF2, 29 differences between them of over 0.2 eV (0.87 on average) were 58% off, and 86% had the right sign. So rev-vdW-DF2 missed our pass mark (0.2 eV and 25%, with differences under 50% off and 85% right in sign). RPBE met it. Trends between faces are barely tested. No measured case had a halogen, a precursor or a large ligand, or was on Mo or a silicide.", "In all 26 whole reactions that were checked against tabulated enthalpies (of metal halides, carbonyls and RuO₄), all four methods put the way from the gaseous precursor to the film too far uphill, by a mean 1.6 to 1.9 eV a molecule (47% to 57% of the mean size). Their spread doesn't show this error, and how it's shared among the steps is unknown.", "That check is of clean faces. Among spectators only two values were checked, water's binding among O on Ru and CO's barrier to burning among O on Rh (with 0.44 of a layer, against the measured 0.5), and the mean absolute error was 0.18 eV (20% of the mean size) in rev-vdW-DF2, 0.33 (37%) in r²SCAN+rVV10, 0.18 (21%) in optB88-vdW and 0.27 (30%) in RPBE. These are too few for a pass.", "A lower arrangement may exist. A fragment that is no step's reactant has seldom had such a start.", "Of 161 random states and tops on covered faces, a search twice as long from another seed found one lower by over 0.1 eV for 29 (18%), by 1.12 eV at most, and only a higher one for 25. It found one for 1 of the 2 that had none.", "In 14 random cases with no spin in the narrower cells, VASP's r²SCAN+rVV10 gave the saddles' heights over their two ends within 0.008 eV of this program's on average (1.0% of their mean size), and 0.04 eV at worst."], "outcome": "The top is a saddle that was converged on DFT's forces, with a negative curvature along its mode. DFT relaxations from its two sides gave the structures before and after it. Those could stop at 0.05 eV/Å, so either may be a shelf and no true minimum.", "top_above_the_reactants_eV": {"covered": {"rev-vdW-DF2": 1.08, "r²SCAN+rVV10": 1.11, "optB88-vdW": 0.99, "RPBE": 0.79, "range": "0.32 eV, 32% of their mean size (0.12 eV without RPBE)"}, "clean": {"rev-vdW-DF2": 0.32, "r²SCAN+rVV10": 0.07, "optB88-vdW": 0.3, "RPBE": 0.77}}, "top_above_the_free_molecule_eV": {"covered": {"rev-vdW-DF2": -3.56, "r²SCAN+rVV10": -4.49, "optB88-vdW": -3.73, "RPBE": -1.48, "range": "3.01 eV, 91% of their mean size (0.93 eV without RPBE)", "signs": "agree"}, "clean": {"rev-vdW-DF2": -3.76, "r²SCAN+rVV10": -4.65, "optB88-vdW": -4.01, "RPBE": -2.29}}, "rise_of_the_top_from_the_clean_face_eV": {"rev-vdW-DF2": 0.2, "r²SCAN+rVV10": 0.16, "optB88-vdW": 0.28, "RPBE": 0.81, "range": "0.65 eV, 179% of their mean size (0.12 eV without RPBE)", "signs": "agree"}, "rates": {"about": "By transition-state theory, at kT/h over the highest in free energy of the top and the two sides, with no tunnelling, diffusion or count of equivalent paths. Where two fragments meet, a constant is per site, and is to be multiplied by both coverages. The adsorbate's atoms vibrate harmonically on a rigid slab, with imaginary modes and those under 50 cm⁻¹ raised to that, which understates the entropy of what is loosely bound. They leave out the layer's own vibrations and the entropy of its arrangements. The products apart have no energy here, so no rise to them is counted.", "°C": [200, 300, 400], "forward": {"rev-vdW-DF2_zero_point_change_to_the_top_eV": -0.04, "rev-vdW-DF2_prefactor_over_the_top_at_300_°C_per_s": "3.8e+13", "log10_rate_constant_per_s": {"rev-vdW-DF2": [2.5, 4.5, 5.9], "r²SCAN+rVV10": [2.2, 4.2, 5.6], "optB88-vdW": [3.4, 5.2, 6.5], "RPBE": [5.6, 7.0, 8.0], "range": [3.4, 2.8, 2.4], "range_without_RPBE": [1.2, 1.0, 0.9]}}, "from_the_gas": {"about": "Of an ideal gas that is trapped at every collision, and then either leaves or takes this step, on 15 sites a nm². It assumes a free way to where the path begins, which may be a ready hole in the layer, so the real chance may be orders of magnitude lower.", "collisions_per_site_and_s_at_10_Pa": [5500.0, 5000.0, 4600.0], "log10_chance_per_collision_if_the_way_in_is_free": {"rev-vdW-DF2": [0.0, 0.0, 0.0], "r²SCAN+rVV10": [0.0, 0.0, 0.0], "optB88-vdW": [0.0, 0.0, 0.0], "RPBE": [0.0, 0.0, 0.0], "range": [0.0, 0.0, 0.0], "range_without_RPBE": [0.0, 0.0, 0.0]}}}, "in_rev-vdW-DF2": {"apart": {"RhF6*": "F to 1 Rh (×3)"}, "along_the_path": {"before": {"eV_against_the_top_on_the_structures_mesh": -0.9, "parting_Rh1–F2_Å": 2.0, "bonded": "F to 1 Rh (×3)"}, "top": {"eV_against_the_top_on_the_structures_mesh": 0.0, "parting_Rh1–F2_Å": 3.28, "bonded": "F to 1 Rh (×3)"}, "after": {"eV_against_the_top_on_the_structures_mesh": -0.05, "parting_Rh1–F2_Å": 3.77, "bonded": "F to 2 Rh; F to 1 Rh (×2)"}}, "at_the_top": {"bonds_to_the_slab_Å": {"F2–Rh(s)": [2.05], "F5–Rh(s)": [2.07], "F7–Rh(s)": [2.1]}, "own_bonds_Å": {"Rh1–F3": 1.89, "Rh1–F4": 1.91, "Rh1–F5": 2.01, "Rh1–F6": 1.89, "Rh1–F7": 2.05}, "bader_charge_e": -1.91, "bader_charges_e": {"Rh1": 1.61, "F2": -0.64, "F3": -0.55, "F4": -0.57, "F5": -0.61, "F6": -0.52, "F7": -0.63}, "work_function_eV": {"the_layer_alone": 4.33, "with_it": 6.24}, "wavenumbers_cm-1": "21i 43 64 84 91 101 142 156 168 190 207 225 236 288 328 366 406 460 570 580 595", "to_the_nearest_spectators_Å": ["F4–H(l) 1.98", "F2–H(l) 2.18", "F5–H(l) 2.26"], "structure_Å": "Rh1 0.00 0.00 3.24; F2 1.20 -2.60 1.64; F3 -0.41 -1.45 4.38; F4 1.22 0.71 4.53; F5 -1.22 -0.85 1.89; F6 -1.42 1.17 3.65; F7 0.53 1.50 1.96; Rh(s) 0.27 -2.88 -0.17; Rh(s) -1.10 -0.60 -0.16; Rh(s) 0.26 1.77 -0.11; H(l) 2.83 0.98 3.42; H(l) 2.88 -3.56 2.65; H(l) -3.15 -0.95 3.07"}}, "notes": ["The two faces' tops are bound in unlike ways, so their difference includes a change of path."], "doubts": ["The barrier to getting through the layer from the gas has no estimate here, and may be what limits this step."], "notes_on_the_results": {"doubts": ["RhF6* has a moment, but r²SCAN+rVV10 would make the whole slab a magnet. So that method ran without spin, and its energy includes rev-vdW-DF2's change with spin, of -0.01 eV.", "RhF6* on the clean face has a moment, but r²SCAN+rVV10 would make the whole slab a magnet. So that method ran without spin, and its energy includes rev-vdW-DF2's change with spin, of -0.07 eV."]}, "run_times": ["a search for a fragment's layers with the learned potential PET-MAD (141 atoms): 3,380 s on 16 vCPUs (AMD EPYC).", "anneals by molecular dynamics, and relaxations with a learned potential, and not DFT (99 atoms): 88 s on one shared H100.", "relaxations with a learned potential, and not DFT (99 atoms): 2 s on one shared H100.", "rev-vdW-DF2 relaxation of a slab in our DFT code, 4 runs (99 atoms): 61 to 155 s each on 16 vCPUs (AMD EPYC).", "rev-vdW-DF2 single point on a slab in our DFT code, with a search for lower electronic states, 3 runs (99 to 106 atoms): 55 to 488 s each on 16 vCPUs (AMD EPYC, Intel Xeon).", "a search for a fragment's poses with the learned potential PET-MAD (71 atoms): 843 s on 16 vCPUs (AMD EPYC).", "a search for a step's saddles with the learned potential PET-MAD, 2 runs (71 to 106 atoms): 796 to 1,827 s each on 16 vCPUs (AMD EPYC, Intel Xeon).", "a search for a fragment's poses among spectators with the learned potential PET-MAD (106 atoms): 407 s on 16 vCPUs (AMD EPYC).", "rev-vdW-DF2 search for a saddle and its ends in our DFT code, with the learned potential PET-MAD choosing the steps (106 atoms): 2,448 s on 16 vCPUs (Intel Xeon).", "r²SCAN+rVV10 single point on a slab in our DFT code, with a search for lower electronic states, 2 runs (99 to 106 atoms): 128 to 172 s each on 16 vCPUs (AMD EPYC).", "optB88-vdW single point on a slab in our DFT code, with a search for lower electronic states, 2 runs (99 to 106 atoms): 58 to 99 s each on 16 vCPUs (AMD EPYC, Intel Xeon).", "RPBE single point on a slab in our DFT code, with a search for lower electronic states, 2 runs (99 to 106 atoms): 36 to 113 s each on 16 vCPUs (AMD EPYC, Intel Xeon).", "rev-vdW-DF2 force constants of an adsorbate by finite differences in our DFT code, 2 runs (106 atoms): 270 to 332 s each on 16 vCPUs (AMD EPYC)."]}